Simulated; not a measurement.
{"formula": "MnGaMoO6", "space_group": "P4_2nm", "property": "lattice thermal conductivity", "of": {"temperature_K": 600}, "method": {"name": "the phonons' Boltzmann equation with three-phonon, four-phonon and isotope scattering but none by spins, and wave-like tunnelling between branches, on forces from r²SCAN+U", "program": "The DFT code, phono3py 4.13 and FourPhonon 1.3, with our own scripts for the force constants", "known_error": "In our test of r²SCAN near 300 K on 44 crystals that are bonded in three dimensions, it lay typically 13% above single crystals' measured values and 50% above polycrystals', and one in ten was off by a factor of 2. None of those was a metal or a magnet, or held hydrogen."}, "notes": ["The crystal is taken as perfectly ordered, and any mixing of its elements on one kind of site, as in a solid solution, would usually lower the conductivity, and greatly if their masses differ widely.", "The conductivity is a mean over directions, for the perfect lattice as it is at 0 K, whether or not that survives to this temperature.", "The force constants were fitted to the forces in 78 randomly displaced supercells, with Born charges found by perturbation theory with PBEsol+U, on the crystal as relaxed in that, with a U of 3.9 eV on Mn and 4.38 eV on Mo.", "The forces are those of the ferromagnetic state that was calculated, at 0 K. Heat that the spins carry is left out, and so is their scattering of phonons. That scattering would lower the lattice's part, above all where the spins are disordered. In our test at 300 K, MnF₂, MnO and MnTe, and NiO and Fe₂O₃ with a U, came out at 0.7 to 1.4 times their measured conductivities, but Cr₂O₃ at 3.4 times.", "The strongest bonds set the cubic forces' share, which says little of a loosely held atom.", "The carriers' medians are weighted by the heat that each mode carries, and that of the free path needn't be the product of the other two. These medians follow whichever modes still carry the heat, so more scattering can raise them.", "Branches are counted from the lowest at each wavevector.", "The phonons' mesh has 405 wavevectors, and a listed mode's share of the heat is that of all its equivalent wavevectors together. The modes nearest Γ also stand for the longer waves that the mesh misses, so their shares, and those of the lowest frequencies, depend on the mesh.", "Tunnelling between branches is in the conductivity, and is left out of the shares of the heat and of the medians.", "The heat capacity and the diffusivity too are the vibrations' alone.", "Wavevectors q are in the reciprocal axes of the conventional cell.", "The remaining notes are on the crystal's structure and ground state.", "The gap in r²SCAN+U may be too narrow, but a U on Mo or W can also open a gap in a crystal that is really a metal.", "r²SCAN+U can choose the wrong magnetic order, or give one to a crystal that really has none."], "caution": "The crystal's structure or ground state is in some doubt; see the notes after the results.", "values": {"conductivity_W_per_m_K": 7.6, "conductivity_by_axis_W_per_m_K": {"a": 7.3, "b": 7.3, "c": 8.3}, "isotopically_pure_conductivity_W_per_m_K": 7.7, "conductivity_in_100_nm_grains_W_per_m_K": 5.7, "conductivity_by_axis_within_one_100_nm_grain_W_per_m_K": {"a": 5.5, "b": 5.5, "c": 5.9}, "frequency_below_which_heat_is_carried_in_100_nm_grains_cm-1": {"50%": 115, "90%": 270}, "percent_of_heat_by_the_lowest_three_branches_in_100_nm_grains": 57, "lattice_thermal_diffusivity_mm2_per_s": 2.0, "isochoric_heat_capacity_MJ_per_m3_K": 3.73, "heat_carriers": {"median_free_path_nm": 26, "median_speed_km_per_s": 4.2, "median_lifetime_ps": 4.7, "percent_of_heat_capacity_that_carries_half_the_heat": 0.7}, "frequency_below_which_heat_is_carried_cm-1": {"50%": 92, "90%": 242}, "percent_of_heat_by_frequency_cm-1": {"0 to 50": 16, "50 to 100": 39, "100 to 150": 20, "150 to 200": 10, "200 to 250": 5, "250 to 300": 3, "300 to 350": 2, "over 350": 3}, "percent_of_heat_by_branch": {"1": 30, "2": 17, "3": 20, "4": 5, "5": 7, "6": 2, "7 to 54": 19}, "modes_that_carry_the_most_heat": [{"branch": 3, "at": "q = (1/9, 0, 1/5)", "equivalent_wavevectors": 8, "frequency_cm-1": 92, "speed_km_per_s": 8.2, "lifetime_ps": 8.0, "percent_of_heat": 5.5}, {"branch": 3, "at": "q = (1/9, 0, 0)", "equivalent_wavevectors": 4, "frequency_cm-1": 60, "speed_km_per_s": 7.2, "lifetime_ps": 14, "percent_of_heat": 4.6}, {"branch": 1, "at": "q = (1/9, 0, 0)", "equivalent_wavevectors": 4, "frequency_cm-1": 39, "speed_km_per_s": 4.6, "lifetime_ps": 31, "percent_of_heat": 4.2}, {"branch": 3, "at": "q = (0, 0, 1/5)", "equivalent_wavevectors": 2, "frequency_cm-1": 67, "speed_km_per_s": 8.9, "lifetime_ps": 19, "percent_of_heat": 4.1}, {"branch": 1, "at": "q = (1/9, 0, 1/5)", "equivalent_wavevectors": 8, "frequency_cm-1": 47, "speed_km_per_s": 4.2, "lifetime_ps": 19, "percent_of_heat": 3.5}, {"branch": 1, "at": "q = (1/9, 1/9, 0)", "equivalent_wavevectors": 4, "frequency_cm-1": 38, "speed_km_per_s": 3.1, "lifetime_ps": 56, "percent_of_heat": 2.9}, {"branch": 1, "at": "q = (1/9, 1/9, 1/5)", "equivalent_wavevectors": 8, "frequency_cm-1": 50, "speed_km_per_s": 3.6, "lifetime_ps": 22, "percent_of_heat": 2.7}, {"branch": 2, "at": "q = (1/9, 0, 1/5)", "equivalent_wavevectors": 8, "frequency_cm-1": 59, "speed_km_per_s": 5.3, "lifetime_ps": 7.5, "percent_of_heat": 2.2}], "heat_capacity_weighted_anharmonic_linewidth_percent_of_frequency": 3.1, "cubic_forces_at_classical_thermal_displacements_percent_of_harmonic": 19, "four_phonon_percent_of_heat_carrying_phonons_scattering": 7, "tunnelling_percent_of_conductivity": 11}, "structure": {"cell": {"a": 4.508, "c": 8.978}, "sites": [["Mn", "2a", 0, 0, 0], ["Ga", "2a", 0, 0, 0.334], ["Mo", "2a", 0, 0, 0.6672], ["O", "4c", 0.1918, 0.1918, 0.8383], ["O", "4c", 0.1959, 0.1959, 0.1632], ["O", "4c", 0.2002, 0.2002, 0.4995]], "relaxed_in": "r²SCAN+U (U = 1.7 eV on Mn and 2.7 eV on Mo)", "starting_structure": "a calculated one from the Alexandria database"}, "ground_state": {"method": "r²SCAN+U", "program": "dft", "energy_above_hull_meV_per_atom": 39, "magnetic_order": "ferromagnetic"}, "notes_on_the_results": {"notes": ["The conductivity would be 7% higher without four-phonon scattering, and 1% higher in the relaxation-time approximation.", "Our own correction for the longest sound waves, which phono3py's mesh samples poorly, gives 14% of the conductivity.", "The grains' walls are taken to scatter every phonon. The conductivity in grains includes 0.84 W/(m K) of tunnelling, which was calculated again with the walls' scattering added to the modes' widths. The values by axis within one grain include tunnelling.", "Tunnelling isn't calculated again for the mean values without four-phonon scattering and with one isotope of each element, but is held at 0.84 W/(m K).", "By the fitted force constants, the lowest optical mode at Γ is 117 cm⁻¹, moving the atoms mostly perpendicular to c, with 57% of its kinetic energy on Mo and 35% on Ga; and the lowest mode of the waves that double the cell, at Z, is 77 cm⁻¹, moving the atoms mostly perpendicular to c, with 39% of its kinetic energy on Mo, 28% on Ga, 19% on O and 15% on Mn. A mode can be low because its atoms are heavy, so these shares needn't show which atom is held most loosely.", "A separate calculation of its harmonic spectrum, by frozen waves, found no imaginary mode at its own wavevectors.", "The remaining notes are on the crystal's structure and ground state.", "The gap depends on the magnetic order: on the k-points of the final runs in r²SCAN+U, an order with opposed spins at +1.6 meV per Mn or Mo atom has a gap about 0.5 eV wider than the given order's."]}, "run_times": {"this_property": ["Drawing of randomly displaced supercells: 3 s on 4 vCPUs (AMD EPYC).", "r²SCAN+U single point, 82 runs (spin-polarised): from 14 s (54 atoms, 12 k-points) to 3.5 min (90 atoms, 3×3×3 k-mesh) on 16 vCPUs, summing to 69 min.", "PBEsol+U single point, 6 runs (18 atoms, spin-polarised): from 6 s (36 k-points, light settings) to 45 s (256 k-points) on 4 vCPUs (AMD EPYC), summing to 95 s.", "PBEsol+U search for the lowest filling of the orbitals, 2 runs (18 atoms, 18 k-points, spin-polarised, light settings): 6 to 30 s each on 4 vCPUs (AMD EPYC).", "PBEsol+U relaxation (18 atoms, 100 k-points, spin-polarised, 5 steps): 24 s on 16 vCPUs (Intel Xeon).", "PBEsol+U single point with band energies (18 atoms, 192 k-points, bands at 74 k-points, spin-polarised): 11 s on 16 vCPUs (AMD EPYC).", "PBEsol+U single point with band energies (18 atoms, 192 k-points, bands at 18 k-points, spin-polarised): 17 s on 4 vCPUs (AMD EPYC).", "PBEsol+U DFPT permittivity and Born charges with their ground state (18 atoms, 128 k-points, further k-points of its own for the field's response, spin-polarised): 78 s on 16 vCPUs (Intel Xeon).", "phono3py and FourPhonon, phonon Boltzmann transport with three-phonon scattering and randomly sampled four-phonon processes, after a fit of force constants to given forces (18 atoms, 405 three-phonon q-points): 2.8 min on 16 vCPUs (AMD EPYC).", "Together these used 20 vCPU-hours."]}}